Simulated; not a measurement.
{"formula": "ThOS", "space_group": "P4/nmm", "property": "the gap in a hybrid that is tuned to an exact condition in this crystal", "method": {"name": "an optimally tuned hybrid, starting from the crystal as relaxed in r²SCAN", "program": "Our DFT code; Quantum ESPRESSO 7.5 and the patched development version 8.0dev_s227 for the tuning; Wannier90 4.0.3", "run_in": "an optimally tuned hybrid with spin–orbit coupling", "in_general": "It is a PBE-based variant of Wing et al.'s hybrid (arXiv:2012.03278). Exact exchange has a share 1/ε∞ at long range. At short range it is tuned until removing an electron from a valence Wannier function costs its level's depth. Elements beyond Ni bring spin–orbit coupling. On 16 simple solids' measured cells, ours missed measured gaps by 0.13 eV on average, 0.4 at worst, allowing for omitted zero-point motion. Quantum ESPRESSO gives the energies, Wannier90 the function, pydefect the images' term and our DFT code the bands. Our own scripts find the share and the function's level and spread, and take spin–orbit coupling and off-mesh edges from a simpler hybrid.", "caveats": ["With r²SCAN's permittivity in place of a hybrid's, this version's gaps lay 0.1 eV under the published method's on average in 16 solids, and 0.3 eV under at most."]}, "caution": "Some of these results are doubtful; see the notes after them.", "structure": {"origin_choice": 2, "cell": {"a": 3.977, "c": 6.772}, "sites": [["Th", "2c", 0.25, 0.25, 0.1995], ["O", "2a", 0.75, 0.25, 0], ["S", "2c", 0.25, 0.25, 0.6393]], "relaxed_in": "r²SCAN", "starting_structure": "a measured one from the Crystallography Open Database"}, "values": {"band_gap_by_the_optimally_tuned_hybrid_in_eV": 2.29, "excess_of_the_least_direct_gap_over_the_band_gap_by_the_optimally_tuned_hybrid_in_eV": 0, "tuned_share_of_exact_exchange_at_short_range_in_%": 28.8, "spread_of_the_Wannier_function_that_it's_tuned_on_in_Å²": 2.4}, "notes_on_the_results": {"notes": ["The crystal as relaxed in r²SCAN was calculated, with no atom moved, in a hybrid based on PBE whose share of exact exchange changes smoothly with the distance between electrons, from one value to another, and is half-way at 1.3 Å. That distance, set by a range parameter of 0.2 per bohr, is held fixed. Quantum ESPRESSO and Wannier90 tuned the share, and our DFT code gave the bands. For Th the tuning used an in-house norm-conserving pseudopotential, which we checked against VASP.", "At long range the share is 14.9%, the inverse of the electronic permittivity, which by perturbation theory in r²SCAN is 6.70, the mean of the principal values 6.42, 6.84 and 6.84.", "The share at short range was tuned on a Wannier function of the topmost isolated valence bands (6 per formula unit). Of the functions nearest to S, which make up 88% of the levels near the valence top, it had the highest mean level in a first trial. Its centre is at S, and its spread is 2.40 Å².", "In exact theory, taking an electron out of the highest filled level costs just that level's depth. A solid's bands are too spread out to show whether a hybrid obeys this, so it is asked of the function. In a cell of 36 atoms, with 0.36 eV added for the hole's periodic images, taking the electron out cost 0.05 eV more than the depth at a share of 26%, and 0.02 eV less than the depth at a share of 30%. A straight line through those gives the tuned share, 28.8%. An error of a tenth in the images' term would move that by 1.8 points.", "Band gap in the tuned hybrid, with spin–orbit coupling: 2.29 eV, direct, at Γ. Without the coupling the band gap is 2.43 eV.", "This crystal may have f levels at a band edge. None of the solids behind this hybrid's stated error does, so its error here may be larger."]}, "run_times": {"this_calculation": ["Our DFT code, r²SCAN DFPT permittivity and Born charges with their ground state (6 atoms, 128 k-points, further k-points of its own for the field's response): 68 s on 4 vCPUs (Intel Xeon).", "pydefect, image-charge correction: 2 s on 4 vCPUs (Intel Xeon).", "Our DFT code, PBE-based global hybrid single point (6 atoms, 108 k-points): 15 s on 16 vCPUs (Intel Xeon).", "Our DFT code, range-separated hybrid single point (6 atoms, 108 k-points): 11 s on 16 vCPUs (AMD EPYC).", "Our DFT code, PBE-based global hybrid+SOC single point (6 atoms, 108 k-points): 58 s on 16 vCPUs (AMD EPYC)."]}}